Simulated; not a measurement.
{"formula": "ErCrO3", "space_group": "Pnma", "property": "dielectric response", "method": {"name": "r²SCAN+U (U = 1 eV on Cr) finite displacements for the vibrations and the Born charges, by forces and Berry phases, and HSE06 perturbation theory for the electronic permittivity, at 0 K, in its magnetic order", "program": "our DFT code", "known_error": "In our tests of this method on magnetic insulators in which HSE06 gave a value, most of them with a U, the electronic permittivity was typically 5% from the measured one (12 crystals, whose mean errors reached 10%), and the static one typically 7% (15, many measured at room temperature, whose mean errors reached 21%), but no tested crystal had 4f in the core."}, "notes": ["The indices and the reflectance, at normal incidence, hold well below the gap and above the vibrations, and the polarisability is by Clausius and Mossotti's relation. A single permittivity is a mean over directions, and the single index and the reflectance follow from the mean electronic permittivity. The principal indices are listed lowest first, and the birefringence is their spread.", "Tensors have x along a and y in the plane of a and b, and a Born tensor is that of the atom at its site's listed position, with a row for each direction of the field. An element's sites are numbered in the structure's order.", "The listed frequencies are harmonic, at Γ and transverse, with each degenerate set given once. Stability away from Γ wasn't calculated.", "The remaining notes are on the crystal's structure and ground state.", "Er is calculated as trivalent, with its 4f electrons held in the core, so their moment and levels are left out. Its PAW file is pslibrary's, regenerated with an added f projector that was set by agreement with VASP.", "In our tests on oxides, the gap in r²SCAN with a U missed measured ones by 0.5 eV on average, and was about as often too wide as too narrow.", "r²SCAN+U can choose the wrong magnetic order, or give one to a crystal that really has none."], "caution": "Some of these results are doubtful; see the notes after them.", "values": {"static_permittivity": 15.4, "electronic_permittivity": 4.59, "ionic_permittivity": 10.8, "refractive_index": 2.14, "principal_refractive_indices": [2.123, 2.14, 2.161], "birefringence": 0.038, "reflectance_below_the_gap": 0.132, "electronic_polarisability_Å3_per_formula_unit": 6.97, "static_permittivity_tensor": [[14.0, 0, 0], [0, 16.2, 0], [0, 0, 15.9]], "electronic_permittivity_tensor": [[4.67, 0, 0], [0, 4.51, 0], [0, 0, 4.58]], "born_charges_e": [{"site": "Er", "mean": 3.87, "tensor": [[3.97, 0, 0.17], [0, 3.64, 0], [0.21, 0, 4.0]]}, {"site": "Cr", "mean": 3.35, "tensor": [[3.47, -0.09, -0.07], [-0.17, 3.33, -0.22], [0.25, 0.24, 3.24]]}, {"site": "O1", "mean": -2.41, "tensor": [[-1.86, 0, -0.38], [0, -3.16, 0], [-0.32, 0, -2.22]]}, {"site": "O2", "mean": -2.4, "tensor": [[-2.79, 0.17, 0.59], [0.15, -1.91, -0.04], [0.6, -0.11, -2.51]]}], "infrared_active_frequencies_cm-1": [121, 136, 169, 184, 208, 213, 290, 324, 334, 338, 353, 370, 377, 383, 412, 432, 458, 481, 501, 532, 541, 553, 564, 576, 577], "permittivity_that_each_adds": [0.1, 0.02, 2.21, 1.96, 0.05, 0.9, 0.11, 0.01, 0.07, 0.38, 0.48, 0.02, 0.06, 0.07, 1.09, 0.22, 0.68, 0.82, 0.45, 0.0, 0.01, 0.31, 0.47, 0.07, 0.25], "other_optical_frequencies_cm-1": [85, 110, 114, 125, 139, 139, 166, 186, 257, 262, 281, 299, 325, 334, 350, 374, 387, 409, 440, 440, 487, 502, 509, 543, 557, 562, 564, 572, 574, 677, 690, 707], "highest_polar_longitudinal_frequency_cm-1": 734}, "measured": ["Measured: static permittivity 23 (polycrystal, impedance spectroscopy)."], "structure": {"cell": {"a": 5.515, "b": 7.496, "c": 5.191}, "sites": [["Er", "4c", 0.0709, 0.25, 0.4799], ["Cr", "4a", 0, 0, 0], ["O", "4c", 0.4602, 0.25, 0.6134], ["O", "8d", 0.1964, 0.5574, 0.6908]], "relaxed_in": "r²SCAN+U (U = 1 eV on Cr)", "starting_structure": "a measured one from the Crystallography Open Database"}, "ground_state": {"method": "r²SCAN+U", "program": "our DFT code", "energy_above_hull_meV_per_atom": 0, "magnetic_order_without_4f_moments": "antiferromagnetic"}, "notes_on_the_results": {"notes": ["Perturbation theory here doesn't take r²SCAN with spin, so the electronic permittivity is HSE06's, on the same structure. The field's k-mesh was a little too coarse. So HSE06's response is corrected by half of the change that PBEsol+U shows from that mesh to a converged one, since HSE06's electronic permittivity changed by about that share in our tests. Uncorrected, the mean electronic permittivity is 4.56.", "Of the 10.8 that the ions add to the mean permittivity, 2.21 comes from the vibration at 169 cm⁻¹ (kinetic energy 46% O, 29% Er and 25% Cr), 1.96 from that at 184 cm⁻¹ (34% Er, 34% O and 32% Cr) and 1.09 from that at 412 cm⁻¹ (55% O and 44% Cr). The polar vibrations' mean frequency, weighted by what each adds and taken over inverse squares, is 240 cm⁻¹.", "The lowest optical vibration's kinetic energy is 85% Er, and the highest one's 100% O.", "The structure's symmetry forbids piezoelectricity.", "For comparison, the crystal was relaxed again and calculated wholly in PBEsol, with a U of 2.8 eV on Cr. Its volume there is 1.1% smaller. Its gap on the k-mesh is then 2.68 eV. That gives a mean electronic permittivity of 5.42 and a static one of 16.2, with the lowest vibration at 82 cm⁻¹. That relaxation, and any run in PBEsol with phonons or Berry phases, count in this record's times, but not in its values.", "The remaining notes are on the crystal's structure and ground state.", "Learned potentials relaxed some other structures of this formula and put them higher, and DFT didn't calculate them, so one may still be lower."]}, "run_times": {"this_property": ["Our DFT code, r²SCAN+U finite-difference Γ-point phonons with their ground state (20 atoms, 54 k-points, spin-polarised): 9.5 min on 16 vCPUs (AMD EPYC).", "Our DFT code, r²SCAN+U single point with Berry-phase polarisation (20 atoms, 60 k-points, spin-polarised): 27 s on 4 vCPUs (AMD EPYC).", "Our DFT code, r²SCAN+U single point with Berry-phase polarisation, 17 runs (20 atoms, 60 k-points, spin-polarised): 15 to 21 s each on 16 vCPUs (AMD EPYC), summing to 4.9 min.", "Our DFT code, HSE06 single point (20 atoms, 18 k-points, spin-polarised): 1.9 min on 16 vCPUs (AMD EPYC).", "Our DFT code, HSE06 DFPT permittivity and Born charges with their ground state (20 atoms, 18 k-points, spin-polarised): 14 min on 16 vCPUs (AMD EPYC).", "Our DFT code, PBEsol+U single point (20 atoms, 54 k-points, spin-polarised): 24 s on 4 vCPUs (AMD EPYC).", "Our DFT code, PBEsol+U single point, 2 runs (20 atoms, 200 k-points, spin-polarised): 18 to 22 s each on 16 vCPUs (AMD EPYC).", "Our DFT code, PBEsol+U single point with band energies, 4 runs (20 atoms, 200 k-points, spin-polarised): from 30 s (bands at 56 k-points) to 38 s (bands at 101 k-points) on 16 vCPUs (AMD EPYC), summing to 2.4 min.", "Our DFT code, PBEsol+U DFPT permittivity and Born charges with their ground state, 2 runs (20 atoms, spin-polarised): 32 s (18 k-points) and 3.6 min (72 k-points, 288-point k-mesh for the field's response in a reduced basis) on 16 vCPUs (AMD EPYC).", "Our DFT code, PBEsol+U relaxation (20 atoms, 54 k-points, spin-polarised, 5 steps): 38 s on 16 vCPUs (AMD EPYC).", "Our DFT code, PBEsol+U DFPT Γ-point phonons, permittivity and Born charges with their ground state (20 atoms, 72 k-points, 288-point k-mesh for the field's response in a reduced basis, spin-polarised): 23 min on 16 vCPUs (AMD EPYC).", "Together these used 16 vCPU-hours."]}}